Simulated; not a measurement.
{"formula": "In2O3", "space_group": "Pbcn", "property": "point defect", "of": {"defect": "In vacancy"}, "method": {"name": "HSE06 supercell at one k-point, with the atoms held where r²SCAN left them after a search in PBEsol, and corrected for its size", "program": "VASP 6.6.1, with our DFT code for the band gap and the permittivities, and pydefect 0.10.1 for the correction", "known_error": "This sort of defect wasn't checked systematically, but donors' levels deeper than 0.1 eV were 0.3 eV from measured ones on average, and anion vacancies' 0.5 eV."}, "notes": ["Charges from +3 to −3 were calculated, in a supercell of 80 atoms whose images lie 11.0 Å apart. There, at one mean-value k-point, away from Γ, VASP relaxed 68 defect structures with PBEsol, and then, with r²SCAN, the best at each charge that the defect held. A relaxation stops, often at its first step in the second functional, once it is predicted to gain under 4 meV more in the first or 8 meV in the second, and that gain is counted. One that runs out of steps may have up to 50 meV left. The size correction (after Kumagai and Oba) uses a static permittivity of 12.1 to 15.0 by axis.", "At a charge of −1 or above, the vacancy's holes can bond the anions around it in many ways. So further starting structures brought those anions together, or moved one towards the empty site. The most promising new structures, if any, were also relaxed in r²SCAN, and count where it finds them clearly lower. A still lower one isn't ruled out.", "Only the nearest neighbours are listed, so longer bonds may be left out.", "The remaining notes are on the crystal's structure and ground state.", "The gap of an oxide of Zn, Cd, In or tetravalent Sn in r²SCAN is often half the real one."], "caution": "Some of these results are doubtful; see the notes after them.", "values": {"host_band_gap_eV": 2.48, "stable_charges": [3, 2, 1, -1, -3], "transition_levels": [{"charges": "+3/+2", "above_valence_band_eV": 0.68, "below_conduction_band_eV": 1.79}, {"charges": "+2/+1", "above_valence_band_eV": 0.74, "below_conduction_band_eV": 1.74}, {"charges": "+1/-1", "above_valence_band_eV": 1.75, "below_conduction_band_eV": 0.73}, {"charges": "-1/-3", "above_valence_band_eV": 2.06, "below_conduction_band_eV": 0.41}]}, "structure": {"cell": {"a": 7.974, "b": 5.516, "c": 5.611}, "sites": [["In", "8d", 0.1146, 0.2475, 0.0288], ["O", "4c", 0, 0.9573, 0.25], ["O", "8d", 0.1508, 0.3903, 0.3955]], "relaxed_in": "r²SCAN", "starting_structure": "a calculated one from the Materials Project"}, "ground_state": {"method": "r²SCAN", "program": "our DFT code", "energy_above_hull_meV_per_atom": 39, "magnetic_order": "none"}, "notes_on_the_results": {"notes": ["VASP then ran HSE06 on seven of the defect's structures and on the perfect cell, with the atoms held. Those are the states that were stable in r²SCAN or might become so, and the hybrid hasn't tested any other charge. The valence-band top is the perfect cell's highest level, moved by r²SCAN's step from its k-point to the true top, and the gap of 2.5 eV is HSE06's by our DFT code.", "As the Fermi level rises through the gap, the defect's charge goes from +3 to +2, then +1, then −1, then −3. (+3/+2) lies 0.68 eV above the valence-band top and 1.79 eV below the conduction-band bottom. (+2/+1) lies 0.74 eV above the valence-band top and 1.74 eV below the conduction-band bottom. (+1/−1) lies 1.75 eV above the valence-band top and 0.73 eV below the conduction-band bottom. It takes more than one electron at once (negative U), and there the charge 0 lies 0.15 eV higher. (−1/−3) lies 2.06 eV above the valence-band top and 0.41 eV below the conduction-band bottom. It takes more than one electron at once (negative U), and there the charge −2 lies 0.37 eV higher.", "Counting from the valence-band top, the study from r²SCAN's energies, in the same gap, has (+3/+2) at 0.28 eV; (+2/+1) at 1.04 eV; (+1/−1) at 1.65 eV; (−1/−3) at 2.01 eV.", "At a charge of −3, its 6 nearest O (at first 2.14 to 2.30 Å away) move by 0.1 to 0.3 Å outwards. At a charge of −1, its 6 nearest O (at first 2.14 to 2.30 Å away) move by up to 0.4 Å outwards and 0.4 Å inwards, and two O have formed a bond of 1.50 Å. At a charge of +1, one O atom nearby moves 2.4 Å, into the empty site, and then has 2 O at 1.44 to 1.48 Å. At a charge of +2, with one unpaired electron and 72% of the atoms' spin on two O, one O atom nearby moves 2.5 Å, into the empty site, and then has 2 O at 1.39 to 1.44 Å. At a charge of +3, one O atom nearby moves 2.1 Å, into the empty site, and then has 2 O at 1.39 to 1.47 Å, while one other O atom moves 1.5 Å, and 4 atoms have between them formed 3 O–O bonds of 1.39 to 1.51 Å.", "At a charge of 0, HSE06 leaves a force of 2.6 eV/Å, net of any in the perfect cell, on an atom of a localised state that misses being stable by 0.15 eV, so that state might gain up to some tenths of an eV by relaxing.", "The charge +2 is stable by only 0.03 eV, which is within this method's error, so it may not be stable at all. In the study in r²SCAN, the last hole at a charge of +3 is bound hardly more deeply, if at all, than one that traps itself in the perfect crystal, which gains 0.41 eV with its self-interaction avoided. So it may belong or pass to the host, and that charge may not be stable. HSE06 often makes so wide a gap too narrow, by a few tenths of an eV or, in the widest, by over 2 eV, so levels may lie further from one edge or both than is given, and one just inside the true gap may be missed.", "The remaining notes are on the crystal's structure and ground state.", "The crystal lies 39 meV per atom above another structure of this formula, a measured one (COD 2310009) in space group Ia-3."]}, "run_times": {"this_property": ["Our DFT code, r²SCAN single point (20 atoms, 36 k-points): 10 s on 4 vCPUs (AMD EPYC).", "Our DFT code, HSE06 single point with band energies (20 atoms, 32 k-points, bands at 2 k-points): 2.6 min on 16 vCPUs (Intel Xeon).", "Our DFT code, r²SCAN single point with band energies (20 atoms, 90 k-points, bands at 4 k-points): 10 s on 4 vCPUs (AMD EPYC).", "Our DFT code, r²SCAN DFPT Γ-point phonons, permittivity and Born charges with their ground state (20 atoms, 72 k-points, further k-points of its own for the field's response): 2.3 min on 16 vCPUs (AMD EPYC).", "pydefect, finite-size charge corrections, 78 runs: 2 to 3 s each on 4 vCPUs, summing to 3.1 min.", "Its runs, timed or not, include those on the perfect crystal, and the semilocal search for the defect's structures."]}}